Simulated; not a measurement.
{"formula": "Sr2Ni3IrSb4", "space_group": "P-4m2", "property": "relaxed structure and formation energy", "method": {"name": "r²SCAN", "program": "dft", "known_error": "On compounds other than oxides and halides in our tests, it missed measured formation enthalpies by 0.06 eV per atom and volumes by 1.6% on average. Its competing phases and elements may have used any of our builds. Put on one zero, their energies agreed within 0.13 meV per atom in nine of ten, but about one magnetic run in fifty ended in another state."}, "notes": ["A learned potential took the relaxation's first steps, and DFT finished it. No distortion of lower symmetry was looked for, except any that an order of spins or orbitals brings, so the crystal may be unstable against one.", "The values with spin–orbit coupling rest on a further run, with no atom moved and the spins started along c. All the others leave it out.", "The hull is built from a list of measured and predicted phases of these elements, in the same method. Most of those were relaxed by a learned potential and then loosely by DFT, which in a few left the potential's cell as it was.", "In our tests the cohesive energies of 22 transition metals missed by 0.4 eV per atom on average, and a compound carries its elements' errors in proportion.", "The states at the Fermi level are averaged over about 0.1 eV.", "A label such as Ni1 counts that element's sites, in the structure's order.", "Our list of phases has no other structure of this formula, so none was compared."], "caution": "Some of these results are doubtful; see the notes after them.", "structure": {"cell": {"a": 4.522, "c": 10.275}, "sites": [["Sr", "2g", 0, 0.5, 0.2458], ["Ni", "1a", 0, 0, 0], ["Ni", "2g", 0, 0.5, 0.6201], ["Ir", "1b", 0.5, 0.5, 0], ["Sb", "1c", 0.5, 0.5, 0.5], ["Sb", "1d", 0, 0, 0.5], ["Sb", "2g", 0, 0.5, 0.8691]], "relaxed_in": "r²SCAN", "before_relaxation": {"source": "a calculated one from the Alexandria database", "space_group": "P-4m2", "cell": {"a": 4.558, "c": 10.343}, "sites": [["Sr", "2g", 0, 0.5, 0.245], ["Ni", "1a", 0, 0, 0], ["Ni", "2g", 0, 0.5, 0.6214], ["Ir", "1b", 0.5, 0.5, 0], ["Sb", "1c", 0.5, 0.5, 0.5], ["Sb", "1d", 0, 0, 0.5], ["Sb", "2g", 0, 0.5, 0.8693]]}}, "values": {"formation_energy_eV_per_atom": -0.554, "energy_above_hull_meV_per_atom": 47, "cohesive_energy_eV_per_atom": 4.04, "band_gap_eV": 0.0, "states_at_fermi_level_per_eV_per_atom": 0.66, "unenhanced_sommerfeld_coefficient_mJ_per_K2_per_mol_of_atoms": 1.54, "density_g_per_cm3": 8.15, "volume_Å3_per_atom": 21.01, "magnetic_order": "ferromagnetic", "kind_of_order_is_decided_in_this_method": false, "net_moment_μB_per_formula_unit": 0.13, "formation_energy_with_spin_orbit_eV_per_atom": -0.548, "band_gap_with_spin_orbit_eV": 0.0, "states_at_fermi_level_with_spin_orbit_per_eV_per_atom": 0.65, "dimensions_of_bonding": 3, "is_polar": false, "nearest_neighbours_Å": {"Ni–Sb": 2.56, "Ir–Sb": 2.63, "Sr–Ni": 3.39}, "neighbours": {"Sr": "6 Ni (2 at 3.39 and 4 at 3.48 Å), 2 Ir at 3.39 Å and 8 Sb (4 at 3.41 and 4 at 3.45 Å) [1 more Sb at 3.87 Å]", "Ni1": "4 Sb at 2.63 Å, 4 Ir at 3.20 Å and 4 Sr at 3.39 Å", "Ni2": "5 Sb (1 at 2.56 and 4 at 2.58 Å) and 4 Sr at 3.48 Å", "Ir": "4 Sb at 2.63 Å, 4 Ni at 3.20 Å and 4 Sr at 3.39 Å", "Sb1 and Sb2": "4 Ni at 2.58 Å, 4 Sb at 3.20 Å and 4 Sr at 3.45 Å", "Sb3": "3 Ni (1 at 2.56 and 2 at 2.63 Å), 2 Ir at 2.63 Å and 4 Sr at 3.41 Å [1 more Sr at 3.87 Å]"}, "lowest_mixture_of_other_formulas": [{"formula": "Sr5Sb4", "space_group": "Cmce", "share_of_atoms": 0.36, "formation_energy_eV_per_atom": -1.251, "structure_is_by_analogy": true}, {"formula": "IrSb2", "space_group": "P2_1/c", "share_of_atoms": 0.3, "formation_energy_eV_per_atom": -0.434, "structure_is_from": "the Materials Project"}, {"formula": "Ni", "share_of_atoms": 0.26}, {"formula": "NiSb", "space_group": "P6_3/mmc", "share_of_atoms": 0.08, "formation_energy_eV_per_atom": -0.255, "structure_is_from": "the Materials Project"}], "energy_above_that_mixture_meV_per_atom": 47}, "notes_on_the_results": {"notes": ["The formation energy is relative to fcc Sr (ferromagnetic in r²SCAN, unlike the real metal; the moments lower that metal by about 8 meV per Sr atom), ferromagnetic fcc Ni, fcc Ir and rhombohedral Sb.", "The magnetic order is undecided, since the lowest states are too close to rank with confidence. DFT often gives a metal weak moments that the real one lacks, so this one's may not be real."]}, "run_times": {"relaxation_and_ground_state": ["The learned potential PET-OMat, first guess at the structure, which DFT may not use (10 atoms): 9 s on 4 vCPUs (AMD EPYC).", "r²SCAN single point, 7 runs: from 15 s (10 atoms, 144 k-points, light settings) to 1.8 min (20 atoms, 72 k-points, spin-polarised, light settings) on 4 vCPUs (AMD EPYC), summing to 6.9 min.", "r²SCAN single point, 3 runs (spin-polarised): from 25 s (10 atoms, 432 k-points) to 61 s (20 atoms, 72 k-points, light settings) on 16 vCPUs (AMD EPYC), summing to 2.1 min.", "r²SCAN relaxation, 3 runs (10 atoms): from 15 s (192 k-points, spin-polarised, 5 steps) to 45 s (432 k-points, spin-polarised, 4 steps) on 16 vCPUs (AMD EPYC), summing to 78 s.", "r²SCAN single point with band energies (10 atoms, 432 k-points, bands at 121 k-points, spin-polarised): 47 s on 16 vCPUs (AMD EPYC).", "r²SCAN single point with density of states, 2 runs (10 atoms, 147 k-points, 1,176-point k-mesh for the density of states, spin-polarised): 27 to 29 s each on 16 vCPUs (AMD EPYC).", "r²SCAN+SOC single point with density of states (10 atoms, 147 k-points, 1,176-point k-mesh for the density of states): 74 s on 16 vCPUs (AMD EPYC).", "Together these used 2.2 vCPU-hours."]}}